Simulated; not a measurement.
{"formula": "LiVHP3O10", "space_group": "P2/c", "property": "orbital make-up of the electronic states", "method": {"name": "r²SCAN+U (U = 1 eV on V), with Löwdin's projections of the states", "program": "our DFT code", "known_error": "In our tests on eleven compounds of Cr to Ni, VASP's U, which acts on other orbitals than our DFT code's, gave the d states 1 to 9 points more of the valence edge, in one made the lowest empty state another band's, and moved the d states' centre up by up to 0.4 eV and the anion's p down by up to 0.6 in the five where those were compared, while another choice of orbitals often changes a share by 10 to 60% of itself."}, "notes": ["Our DFT code projects the states on free atoms' orbitals, made orthogonal by Löwdin's method, and our own script averages over energy, so counts and shares are approximate.", "A shell's centre is the mean energy of the middle 80% of its filled states, over all its element's atoms, and its marks are the means around their 10% and 90% points. Its count includes its share of the bonds, so a formally empty shell has one too.", "Energies are from the valence-band top, and states are counted down to −12 eV. A shell may have gaps between its marks, so its centre is a mean and needn't be a level. Weight in a distant band can pull a mark far out, and the centre too.", "The U lowers the filled states of the shell that it acts on and raises the empty ones, so these figures depend on its size.", "The shares of the highest filled and the lowest empty state are means over any states that are degenerate with them. Those within 0.3 eV can differ, since a flatter band nearby can outweigh that state.", "The rest of the states lies in shells that aren't named, such as most elements' outer s, or in no orbital, as between the atoms. Most metals' empty p shells aren't projected on, so their neighbours' counts and shares take in part of that weight.", "The remaining notes are on the crystal's structure and ground state.", "In our tests on oxides, the gap in r²SCAN with a U missed measured ones by 0.5 eV on average, and was about as often too wide as too narrow.", "r²SCAN+U can choose the wrong magnetic order, or give one to a crystal that really has none."], "caution": "Some of these results are doubtful; see the notes after them.", "structure": {"cell": {"a": 8.646, "b": 5.063, "c": 11.745, "beta": 123.61}, "sites": [["Li", "2e", 0, 0.2411, 0.25], ["V", "2b", 0.5, 0.5, 0], ["H", "2a", 0, 0, 0], ["P", "2f", 0.5, 0.7501, 0.25], ["P", "4g", 0.2521, 0.0099, 0.9837], ["O", "4g", 0.0447, 0.0428, 0.4204], ["O", "4g", 0.288, 0.2988, 0.976], ["O", "4g", 0.3196, 0.1792, 0.4206], ["O", "4g", 0.3473, 0.0535, 0.6431], ["O", "4g", 0.4175, 0.4062, 0.8118]], "relaxed_in": "r²SCAN+U (U = 1 eV on V)", "starting_structure": "a calculated one from the Alexandria database"}, "values": {"filled_shells": {"V 3d": {"electrons_per_atom": 3.0, "centre_eV": -2.18, "lower_mark_eV": -7.0, "upper_mark_eV": -0.1}, "H 1s": {"electrons_per_atom": 0.4, "centre_eV": -9.12, "lower_mark_eV": -10.0, "upper_mark_eV": -6.3}, "P 3p": {"electrons_per_atom": 1.0, "centre_eV": -6.9, "lower_mark_eV": -10.1, "upper_mark_eV": -3.9}, "O 2p": {"electrons_per_atom": 4.9, "centre_eV": -4.63, "lower_mark_eV": -8.1, "upper_mark_eV": -2.4}}, "shares_within_0.3_eV_of_the_valence_band_top_percent": {"V 3d": 79, "O 2p": 18, "P 3p": 1, "the rest": 2}, "shares_within_0.3_eV_of_the_conduction_band_bottom_percent": {"V 3d": 85, "O 2p": 11, "P 3p": 2, "the rest": 2}, "shares_of_the_highest_filled_state_percent": {"V 3d": 73, "O 2p": 25, "the rest": 2}, "shares_of_the_lowest_empty_state_percent": {"V 3d": 87, "O 2p": 8, "P 3p": 3, "the rest": 2}, "other_spins_edge_below_the_valence_band_top_eV": 1.97, "other_spins_edge_above_the_conduction_band_bottom_eV": 1.25, "top_and_bottom_have_opposite_spins": false}, "ground_state": {"method": "r²SCAN+U", "program": "our DFT code", "energy_above_hull_meV_per_atom": 46, "magnetic_order": "ferromagnetic", "kind_of_order_is_decided_in_this_method": false}, "notes_on_the_results": {"notes": ["What a shell has below the lowest energy that is counted, as in the 2s bands of N, O and F, is left out, so its count can be short. That limit may run through a band here, so the marks and centres of P 3p may depend on it.", "The remaining notes are on the crystal's structure and ground state.", "The magnetic order is undecided, since the lowest states are too close to rank with confidence.", "The electrons with a U may settle in several states, and this is the lowest that a search found in this cell."]}, "run_times": {"this_property": ["Our DFT code, r²SCAN+U single point with density of states (32 atoms, 45 k-points, 462-point k-mesh for the density of states, spin-polarised): 3.3 min on 16 vCPUs (Intel Xeon)."]}}